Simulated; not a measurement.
{"formula": "CsNaHfO3", "space_group": "Cmcm", "property": "electric field gradients and quadrupole couplings", "method": {"name": "r²SCAN", "program": "dft", "known_error": "In our tests on 74 crystals, 83 quadrupole couplings of various elements lay typically 10% from the measured ones, and within 25% four times in five, though small ones can be far off."}, "notes": ["The gradients are for atoms at rest. Vzz is the tensor's principal value of largest size. A coupling is the size of eQVzz/h, for the isotope's tabulated quadrupole moment Q (Stone, IAEA, INDC(NDS)-0833, 2021). A site's number counts its element's sites in the structure's order.", "Spin–orbit coupling is left out, which can move the gradients at and beside Hf. In our tests it moved some heavy elements' by next to nothing, and Bi's in Bi₂Se₃ by over half.", "The remaining notes are on the crystal's structure and ground state.", "The gap in r²SCAN is typically 20 to 30% too narrow, by our tests."], "caution": "Some of these results are doubtful; see the notes after them.", "values": {"sites": {"Cs": {"Vzz_1e21_V_per_m2": 15.1, "asymmetry": 0.09, "isotope": "133Cs", "quadrupole_coupling_size_MHz": 1.26, "highest_NQR_line_MHz": 0.269}, "Na": {"Vzz_1e21_V_per_m2": -0.47, "asymmetry": 0.34, "Vzz_axis": "along a", "isotope": "23Na", "quadrupole_coupling_size_MHz": 1.18, "highest_NQR_line_MHz": 0.599}, "Hf": {"Vzz_1e21_V_per_m2": -15.1, "asymmetry": 1.0, "isotope": "177Hf", "quadrupole_coupling_size_MHz": 1231, "highest_NQR_line_MHz": 235}, "O1": {"Vzz_1e21_V_per_m2": 0.34, "asymmetry": 0.23, "isotope": "17O", "quadrupole_coupling_size_MHz": 0.211, "highest_NQR_line_MHz": 0.063}, "O2": {"Vzz_1e21_V_per_m2": 0.87, "asymmetry": 0.56, "isotope": "17O", "quadrupole_coupling_size_MHz": 0.536, "highest_NQR_line_MHz": 0.153}}}, "structure": {"cell": {"a": 6.138, "b": 11.51, "c": 5.897}, "sites": [["Cs", "4c", 0, 0.2306, 0.25], ["Na", "4c", 0, 0.9252, 0.25], ["Hf", "4c", 0, 0.5529, 0.25], ["O", "4c", 0, 0.7179, 0.25], ["O", "8e", 0.2821, 0, 0]], "relaxed_in": "r²SCAN", "starting_structure": "a calculated one, made by putting other elements into a structure from the Materials Project or the Crystallography Open Database and relaxing it with the learned potential PET-OMat"}, "ground_state": {"method": "r²SCAN", "program": "dft", "energy_above_hull_meV_per_atom": 34, "magnetic_order": "none"}, "notes_on_the_results": {"notes": ["Where the asymmetry is near 1, Vzz's sign and axis say little."]}, "run_times": {"this_property": ["r²SCAN single point with electric field gradients (12 atoms, 200 k-points): 11 s on 4 vCPUs (Intel Xeon)."]}}